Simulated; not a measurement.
{"series": "The hops that limit the travel of guests with a vacancy of Zn in zinc-blende ZnSe, at the charge -3", "what_changes": "the guest", "about": "These values are gathered from the members' own records, and the series may have further members that aren't given here. A pair of members is compared in the methods that have both. The methods disagree on it if two put it in opposite orders, each by more than any stated margin, and it's otherwise too close to tell if one is within that margin. Signs are counted likewise. A percentage is null where the mean size is within the margin. Agreement between methods doesn't show that they're right.", "quantities": [{"quantity": "the migration volume, in Å³", "methods_and_checks": ["Plane-wave PAW DFT, from supercells' stresses, with each method on its own lattice. This kind missed its check against measurements. The main methods missed five measured migration volumes, all small, by 93% of their mean size on average. Only one was in a host with a gap, germanium, where r²SCAN has the right sign but over twice the size. No saddle's anisotropy was checked. A migration volume can depend on the supercell's size, mostly in oxides and Ge. In r²SCAN a larger supercell changed 13 of 77 migration volumes by over 10% and 0.5 Å³, with a median of 19% among those. Ten of them were among the 32 in oxides, and two among the five in Ge."], "members": [{"member": "Cu on a site of Zn paired with a vacancy of Zn", "note": "The atom that moves most is Zn. The guest and the vacancy have formal charges of one sign, so the pair may not stay together.", "r²SCAN": -0.7, "HSE06": -0.5, "PBEsol": -0.9}, {"member": "Li on a site of Zn paired with a vacancy of Zn", "note": "The atom that moves most is Zn. The guest and the vacancy have formal charges of one sign, so the pair may not stay together. In the search this pair lay above its separated parts at every Fermi level, so it isn't bound, and would last only while they can't move.", "r²SCAN": -0.3, "HSE06": 0.5, "PBEsol": -1.6}], "agreement": {"margin": 0.7, "all methods": {"on_each_member's_sign": {"agree": 0, "disagree": 0, "too_close_to_tell": 2}, "on_each_pair's_order": {"agree": 0, "disagree": 0, "too_close_to_tell": 1}}, "HSE06 against r²SCAN": {"on_each_member's_sign": {"agree": 0, "disagree": 0, "too_close_to_tell": 2}, "on_each_pair's_order": {"agree": 0, "disagree": 0, "too_close_to_tell": 1}, "mean_difference": 0.5, "mean_absolute_difference_as_percent_of_the_mean_size": null, "mean_absolute_difference_in_changes_between_members_as_percent_of_their_mean_size": null}, "PBEsol against r²SCAN": {"on_each_member's_sign": {"agree": 0, "disagree": 0, "too_close_to_tell": 2}, "on_each_pair's_order": {"agree": 0, "disagree": 0, "too_close_to_tell": 1}, "mean_difference": -0.75, "mean_absolute_difference_as_percent_of_the_mean_size": null, "mean_absolute_difference_in_changes_between_members_as_percent_of_their_mean_size": null}}}]}